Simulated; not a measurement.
{"formula": "CuNb2O6", "space_group": "Pbcn", "property": "thermal expansion", "method": {"name": "the quasi-harmonic approximation to first order (Grüneisen's relation), by finite displacements in r²SCAN", "program": "The DFT code for the forces and stresses, with our own scripts for the phonons and their sums", "known_error": "In our test of r²SCAN on 31 insulators without moments, mostly simple and all bonded in three dimensions, the mean coefficient near 300 K was typically 9% from the measured one, and nine in ten were within 20%, while the seven whose axes were compared, all uniaxial, were typically 1 × 10⁻⁶/K off along an axis and 4 at worst, which a crystal that expands more may exceed."}, "notes": ["The phonons are frozen waves at 4 special wavevectors, in supercells of up to 72 atoms, with the crystal pulled and pushed by up to 0.8%.", "The modes and the stiffness are kept as at 0 K, so above 300 K a real crystal's coefficient usually rises further than these do.", "The full quasi-harmonic approximation, which lets the crystal soften as it swells, tends to overshoot in insulators. Here the full approximation takes each frequency as a straight line in the strain. In our test on seven cubic crystals, a fifth to a third of its rise over the first-order value came from that simplification.", "The listed modes are at the volume of 0 K, and their Grüneisen parameters are for pressure from all sides. A single mode's is less sure than a group's, above all at a low frequency.", "Left out are defects, melting and other changes of phase, and any anharmonicity beyond the modes' shift with strain.", "The spins are held in their order of 0 K at every temperature, so the change of volume as that order is lost, as in Invar, is left out too, as is their heat capacity.", "Heat's excitation of an ion's low-lying d or f levels isn't calculated, so where such levels are unequally filled the axes can be far off.", "A mean coefficient is over the directions, and at one temperature unless a range is named. The bulk moduli are Reuss's bound. Those at 0 and 300 K are the static lattice's at those temperatures' volumes, so they have only the softening that comes from swelling. The modes are grouped by frequency, and their Grüneisen parameters are weighted by heat capacity. Those, the thermal pressures and any compliances are at the volume of 0 K with zero-point motion, and the mean coefficient is the thermal pressure over three times the modulus there.", "Wavevectors q are in the reciprocal axes of the conventional cell.", "The remaining notes are on the crystal's structure and ground state.", "r²SCAN can choose the wrong magnetic order, or give one to a crystal that really has none."], "caution": "The crystal's structure or ground state is in some doubt; see the notes after the results.", "structure": {"cell": {"a": 14.132, "b": 5.605, "c": 5.138}, "sites": [["Cu", "4c", 0, 0.1693, 0.25], ["Nb", "8d", 0.1594, 0.3152, 0.7106], ["O", "8d", 0.0843, 0.0901, 0.8448], ["O", "8d", 0.0919, 0.399, 0.3917], ["O", "8d", 0.2408, 0.3688, 0.0366]], "relaxed_in": "r²SCAN", "starting_structure": "a measured one from the Crystallography Open Database"}, "values": {"mean_linear_expansion_at_300_K_1e-6_per_K": 6.3, "expansion_by_axis_at_300_K_1e-6_per_K": {"a": 8.1, "b": 2.5, "c": 8.5}, "thermal_pressure_by_axis_at_300_K_MPa_per_K": {"a": 2.5, "b": 2.2, "c": 2.4}, "compliances_at_0_K_per_TPa": {"S11": 6.7, "S22": 4.97, "S33": 6.28, "S12": -2.33, "S13": -1.6, "S23": -1.07}, "mean_linear_expansion_by_temperature_1e-6_per_K": {"100 K": 3.0, "200 K": 5.2, "300 K": 6.3, "400 K": 6.9, "500 K": 7.2, "700 K": 7.5, "1000 K": 7.7, "1300 K": 7.7}, "mean_linear_expansion_from_300_to_1000_K_1e-6_per_K": 7.3, "fully_quasi_harmonic_expansion_at_300_K_1e-6_per_K": 6.7, "mean_gruneisen_parameter_at_300_K": 0.87, "mean_frequency_by_third_of_the_modes_cm-1": {"lowest": 162, "middle": 328, "highest": 624}, "gruneisen_parameter_by_third_of_the_modes": {"lowest": 1.1, "middle": 0.6, "highest": 0.8}, "part_of_mean_expansion_by_third_of_the_modes_1e-6_per_K": {"lowest": 3.3, "middle": 1.7, "highest": 1.4}, "thermal_pressure_at_300_K_MPa_per_K": 2.4, "zero_point_swelling_percent_of_volume": 0.52, "volume_at_300_K_Å3_per_atom": 11.4, "density_at_300_K_g_per_cm3": 5.59, "static_bulk_modulus_GPa": 132, "bulk_modulus_at_0_K_GPa": 126, "bulk_modulus_at_300_K_GPa": 120, "heat_capacity_at_constant_pressure_at_300_K_J_per_K_mol_atoms": 19.0, "specific_heat_at_300_K_J_per_g_K": 0.494, "calculated_wavevectors": [{"at": "q = (1/2, 0, 0)", "percent_of_zone": 25.0, "modes_as_cm-1_and_gruneisen_parameter": [[35, 6.7], [35, 6.7], [43, 0.9], [43, 0.9], [75, 1.2], [75, 1.2], [111, 2.0], [111, 2.0], [114, 1.6], [114, 1.6], [127, 4.3], [127, 4.3], [131, 1.1], [131, 1.1], [150, 0.6], [150, 0.6], [151, 1.4], [151, 1.4], [162, 3.1], [162, 3.1], [167, 0.8], [167, 0.8], [188, 1.06], [188, 1.06], [189, -0.02], [189, -0.02], [199, 0.39], [199, 0.39], [206, -0.08], [206, -0.08], [227, 0.38], [227, 0.38], [233, 0.04], [233, 0.04], [238, 0.17], [238, 0.17], [241, -0.33], [241, -0.33], [253, 0.83], [253, 0.83], [255, 1.06], [255, 1.06], [273, 0.56], [273, 0.56], [288, 0.56], [288, 0.56], [292, 0.72], [292, 0.72], [296, 0.07], [296, 0.07], [298, -0.35], [298, -0.35], [304, 0.87], [304, 0.87], [317, 0.91], [317, 0.91], [336, 0.39], [336, 0.39], [346, 0.56], [346, 0.56], [347, 0.29], [347, 0.29], [388, 1.19], [388, 1.19], [389, 0.65], [389, 0.65], [404, 0.57], [404, 0.57], [406, 1.82], [406, 1.82], [427, 1.0], [427, 1.0], [441, 0.87], [441, 0.87], [452, 1.13], [452, 1.13], [469, 0.98], [469, 0.98], [492, 0.92], [492, 0.92], [496, 1.01], [496, 1.01], [501, 1.13], [501, 1.13], [505, 1.36], [505, 1.36], [558, 1.02], [558, 1.02], [576, 0.65], [576, 0.65], [598, 1.14], [598, 1.14], [615, 0.91], [615, 0.91], [657, 0.8], [657, 0.8], [697, 0.48], [697, 0.48], [816, 0.64], [816, 0.64], [825, 0.16], [825, 0.16], [840, -0.14], [840, -0.14], [874, -0.22], [874, -0.22], [897, -0.06], [897, -0.06]]}, {"at": "q = (1/2, 1/2, 0)", "percent_of_zone": 25.0, "modes_as_cm-1_and_gruneisen_parameter": [[94, 0.2], [94, 0.2], [95, 1.0], [95, 1.0], [100, 1.6], [100, 1.6], [120, 1.2], [120, 1.2], [120, 0.5], [120, 0.5], [129, 3.0], [129, 3.0], [133, 1.1], [133, 1.1], [140, 1.8], [140, 1.8], [159, 0.6], [159, 0.6], [169, 1.4], [169, 1.4], [182, 1.09], [182, 1.09], [191, 0.9], [191, 0.9], [205, 0.39], [205, 0.39], [213, 0.22], [213, 0.22], [223, 0.47], [223, 0.47], [229, -0.43], [229, -0.43], [234, 0.62], [234, 0.62], [235, 0.89], [235, 0.89], [255, 0.08], [255, 0.08], [259, 0.63], [259, 0.63], [262, 0.07], [262, 0.07], [273, 0.35], [273, 0.35], [276, 0.39], [276, 0.39], [281, 0.61], [281, 0.61], [289, 0.21], [289, 0.21], [302, 0.88], [302, 0.88], [319, 0.87], [319, 0.87], [326, 0.43], [326, 0.43], [334, 0.31], [334, 0.31], [341, 0.92], [341, 0.92], [368, 1.04], [368, 1.04], [388, 1.04], [388, 1.04], [397, 0.61], [397, 0.61], [401, 0.5], [401, 0.5], [406, 0.97], [406, 0.97], [423, 1.37], [423, 1.37], [439, 0.99], [439, 0.99], [446, 1.06], [446, 1.06], [450, 1.41], [450, 1.41], [473, 1.24], [473, 1.24], [505, 1.31], [505, 1.31], [506, 0.92], [506, 0.92], [515, 0.98], [515, 0.98], [537, 1.17], [537, 1.17], [593, 1.03], [593, 1.03], [606, 0.91], [606, 0.91], [630, 0.95], [630, 0.95], [634, 0.72], [634, 0.72], [699, 0.41], [699, 0.41], [728, 0.7], [728, 0.7], [814, -0.21], [814, -0.21], [863, 0.18], [863, 0.18], [890, -0.17], [890, -0.17], [892, -0.08], [892, -0.08]]}, {"at": "q = (1/2, 0, 1/2)", "percent_of_zone": 25.0, "modes_as_cm-1_and_gruneisen_parameter": [[93, 1.1], [93, 1.1], [93, 1.1], [93, 1.1], [103, -0.1], [103, -0.1], [103, -0.1], [103, -0.1], [116, 2.4], [116, 2.4], [116, 2.4], [116, 2.4], [132, 1.5], [132, 1.5], [132, 1.5], [132, 1.5], [170, -0.32], [170, -0.32], [170, -0.32], [170, -0.32], [178, 1.28], [178, 1.28], [178, 1.28], [178, 1.28], [203, 0.37], [203, 0.37], [203, 0.37], [203, 0.37], [218, 1.09], [218, 1.09], [218, 1.09], [218, 1.09], [233, 1.01], [233, 1.01], [233, 1.01], [233, 1.01], [255, 0.62], [255, 0.62], [255, 0.62], [255, 0.62], [273, 0.15], [273, 0.15], [273, 0.15], [273, 0.15], [285, -0.12], [285, -0.12], [285, -0.12], [285, -0.12], [302, 0.68], [302, 0.68], [302, 0.68], [302, 0.68], [326, 0.58], [326, 0.58], [326, 0.58], [326, 0.58], [349, 0.79], [349, 0.79], [349, 0.79], [349, 0.79], [365, 0.78], [365, 0.78], [365, 0.78], [365, 0.78], [383, 1.22], [383, 1.22], [383, 1.22], [383, 1.22], [409, 1.02], [409, 1.02], [409, 1.02], [409, 1.02], [437, 0.89], [437, 0.89], [437, 0.89], [437, 0.89], [474, 1.07], [474, 1.07], [474, 1.07], [474, 1.07], [495, 1.13], [495, 1.13], [495, 1.13], [495, 1.13], [533, 1.08], [533, 1.08], [533, 1.08], [533, 1.08], [594, 0.96], [594, 0.96], [594, 0.96], [594, 0.96], [660, 0.51], [660, 0.51], [660, 0.51], [660, 0.51], [724, 0.59], [724, 0.59], [724, 0.59], [724, 0.59], [839, -0.03], [839, -0.03], [839, -0.03], [839, -0.03], [875, 0.02], [875, 0.02], [875, 0.02], [875, 0.02]]}, {"at": "q = (1/2, 1/2, 1/2)", "percent_of_zone": 25.0, "modes_as_cm-1_and_gruneisen_parameter": [[106, 3.7], [106, 3.7], [106, 3.7], [106, 3.7], [120, 0.9], [120, 0.9], [120, 0.9], [120, 0.9], [130, 0.5], [130, 0.5], [130, 0.5], [130, 0.5], [147, 1.2], [147, 1.2], [147, 1.2], [147, 1.2], [161, 0.9], [161, 0.9], [161, 0.9], [161, 0.9], [183, -0.2], [183, -0.2], [183, -0.2], [183, -0.2], [201, 0.56], [201, 0.56], [201, 0.56], [201, 0.56], [234, 0.78], [234, 0.78], [234, 0.78], [234, 0.78], [247, 0.47], [247, 0.47], [247, 0.47], [247, 0.47], [257, 0.28], [257, 0.28], [257, 0.28], [257, 0.28], [272, 0.43], [272, 0.43], [272, 0.43], [272, 0.43], [285, 0.53], [285, 0.53], [285, 0.53], [285, 0.53], [307, 0.75], [307, 0.75], [307, 0.75], [307, 0.75], [329, 0.86], [329, 0.86], [329, 0.86], [329, 0.86], [341, 0.57], [341, 0.57], [341, 0.57], [341, 0.57], [371, 0.55], [371, 0.55], [371, 0.55], [371, 0.55], [390, 1.08], [390, 1.08], [390, 1.08], [390, 1.08], [426, 1.19], [426, 1.19], [426, 1.19], [426, 1.19], [434, 1.0], [434, 1.0], [434, 1.0], [434, 1.0], [457, 1.09], [457, 1.09], [457, 1.09], [457, 1.09], [468, 1.2], [468, 1.2], [468, 1.2], [468, 1.2], [536, 1.04], [536, 1.04], [536, 1.04], [536, 1.04], [579, 1.0], [579, 1.0], [579, 1.0], [579, 1.0], [677, 0.58], [677, 0.58], [677, 0.58], [677, 0.58], [706, 0.72], [706, 0.72], [706, 0.72], [706, 0.72], [835, -0.04], [835, -0.04], [835, -0.04], [835, -0.04], [881, -0.05], [881, -0.05], [881, -0.05], [881, -0.05]]}]}, "measured": ["Measured on CuNb2O6 (phase not stated): density 5.6 g/cm³.", "Measured: volume 11.26 Å³/atom (diffraction)."], "ground_state": {"method": "r²SCAN", "program": "dft", "energy_above_hull_meV_per_atom": 6, "magnetic_order": "antiferromagnetic"}, "notes_on_the_results": {"notes": ["As a check, a set that samples the zone more coarsely (2 special wavevectors, in supercells of up to 72 atoms) gives a mean coefficient of 6.6 × 10⁻⁶/K and a mean Grüneisen parameter of 0.90, both at 300 K. Along an axis the two sets' coefficients differ by up to 1.7 × 10⁻⁶/K. Both sets were chosen from the lattice alone, since none of the learned potentials could guide the choice.", "In the coarser set of wavevectors, the Grüneisen parameters of the groups of modes differ by up to 0.13, and their mean frequencies by up to 3%.", "Modes with a negative Grüneisen parameter cancel 2% of what the rest adds to the mean coefficient. In the coarser set that share is 3%.", "In DFT the crystal has no imaginary mode at the wavevectors that were calculated for these numbers, at the volume that it has at rest. But in the learned potential PET-OMat, which relaxes the structure in place of DFT, the crystal has an imaginary mode of 44i cm⁻¹ at rest or under a slight strain. None of the distortions that DFT tried, which a separate search in learned potentials chose and which were frozen in with nothing relaxed, lowers its energy by as much as 0.3 meV per atom. If it has a very soft mode after all, so few wavevectors miss what that adds.", "A separate calculation of its harmonic spectrum, by frozen waves, found no imaginary mode at its own wavevectors.", "The remaining notes are on the crystal's structure and ground state.", "Without a U, the gap in r²SCAN of a compound with moments on an open d shell can be several times too narrow."]}, "run_times": {"this_property": ["The learned potential PET-OMat, relaxation, and quasi-harmonic phonons in supercells (36-atom unit cell): 4.0 min on 16 vCPUs (Intel Xeon).", "The learned potential PET-OMat, search for soft phonons and shears in small supercells, with nothing relaxed (36-atom unit cell, 8 irreducible q-points): 45 s on 4 vCPUs (AMD EPYC).", "The learned potential PET-MAD, search for soft phonons and shears in small supercells, with nothing relaxed (36-atom unit cell, 8 irreducible q-points): 57 s on 4 vCPUs (AMD EPYC).", "r²SCAN single point, 382 runs (spin-polarised): from 24 s (36 atoms, 60 k-points) to 7.0 min (72 atoms, 32 k-points) on 16 vCPUs, summing to 16 h.", "Together these used 251 vCPU-hours."]}}